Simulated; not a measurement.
{"material": "amorphous Ta₅₉Hf₄₁ oxide", "nominal_atomic_percent": {"Hf": 12.44, "O": 69.65, "Ta": 17.91}, "how_its_cells_were_made": "The learned potential PET-MAD-S 1.6 cooled 6 melts of about 100 atoms (starting temperature 4300 to 4500 K) at 95 to 99 K/ps, with its pressure corrected to DFT's, to 45% of their starting temperature, and then to 300 K in a few ps. VASP, in r²SCAN+rVV10 without spin, then relaxed each glass's atoms and volume at 0 K. Springs kept the hot anions from pairing. So fast a quench leaves more disorder than a real glass has, and the composition may really crystallise or unmix.", "cell": "Number 2 of 6. One cell's values scatter about the glass's.", "atoms_in_the_cell": {"Hf": 13, "O": 71, "Ta": 18}, "structure": {"method": "A learned potential's quench, last relaxed in r²SCAN+rVV10 by our DFT code.", "cubic_cell_side_angstrom": 11.182, "positions_angstrom": {"Hf": [[5.49, 9.2, 8.2], [8.33, 7.38, 7.27], [7.31, 7.65, 10.59], [3.29, 8.48, 2.26], [2.93, 6.31, 7.37], [9.75, 11.01, 1.33], [2.23, 8.75, 9.87], [7.67, 1.54, 5.14], [5.55, 5.5, 1.45], [10.22, 9.59, 8.98], [0.3, 8.13, 5.95], [4.87, 10.37, 4.48], [5.38, 7.37, 5.38]], "O": [[10.17, 2.91, 7.29], [8.02, 0.82, 1.25], [3.52, 9.81, 8.65], [4.63, 7.53, 7.22], [8.66, 10.97, 5.23], [2.48, 0.68, 2.54], [9.39, 4.26, 0.38], [7.68, 1.54, 7.16], [1.86, 7.63, 0.78], [10.15, 8.35, 7.42], [9.13, 5.52, 3.56], [6.42, 8.95, 4.29], [0.74, 10.15, 5.66], [5.53, 8.2, 9.9], [2.78, 2.83, 8.95], [4.77, 2.0, 7.29], [10.66, 6.31, 1.95], [7.32, 6.97, 1.62], [9.43, 5.67, 7.28], [7.23, 6.34, 5.61], [2.09, 1.01, 7.09], [7.88, 1.61, 9.73], [10.63, 2.01, 9.8], [9.94, 0.04, 7.81], [11.07, 4.49, 9.32], [7.0, 6.39, 8.59], [6.85, 5.51, 10.95], [7.29, 9.5, 0.24], [8.39, 8.53, 9.08], [11.17, 3.89, 2.43], [6.14, 11.13, 9.02], [0.5, 7.14, 4.26], [3.25, 1.88, 0.33], [0.19, 8.21, 10.02], [6.1, 0.71, 4.39], [2.05, 5.08, 3.56], [9.33, 8.09, 5.17], [6.96, 3.49, 5.13], [10.97, 4.52, 5.3], [10.81, 0.18, 3.07], [4.01, 8.33, 4.19], [0.93, 1.82, 4.42], [4.56, 10.13, 6.51], [4.48, 10.17, 2.46], [3.55, 3.07, 5.15], [3.86, 5.87, 5.5], [5.27, 2.85, 9.88], [1.88, 4.22, 7.06], [2.94, 9.91, 0.34], [10.73, 1.76, 1.18], [8.76, 9.73, 2.67], [2.3, 8.37, 6.51], [9.44, 10.71, 10.52], [1.12, 9.88, 8.46], [4.45, 7.06, 1.66], [4.45, 4.98, 10.89], [10.9, 9.33, 1.27], [2.68, 7.05, 9.17], [1.65, 9.36, 3.12], [6.86, 8.68, 6.75], [4.38, 4.05, 2.35], [5.59, 5.73, 3.78], [1.59, 3.95, 0.09], [9.11, 2.32, 3.94], [6.99, 3.7, 8.31], [7.29, 4.51, 2.28], [0.82, 6.43, 7.05], [4.38, 5.0, 8.18], [5.46, 0.5, 0.49], [9.32, 6.99, 0.05], [3.0, 11.02, 5.01]], "Ta": [[7.36, 5.01, 4.24], [10.79, 2.19, 3.19], [3.32, 3.46, 10.58], [6.19, 1.88, 8.51], [8.27, 9.39, 4.38], [11.0, 4.72, 7.42], [11.16, 7.68, 0.66], [1.36, 10.98, 3.96], [9.37, 1.64, 8.39], [2.95, 2.62, 7.0], [5.94, 4.94, 9.22], [7.16, 0.09, 10.97], [3.74, 4.56, 4.06], [10.96, 3.39, 11.02], [3.68, 0.23, 1.16], [2.55, 10.22, 6.94], [8.76, 5.71, 1.51], [0.13, 5.4, 3.74]]}}, "density": {"method": "The volume that VASP's r²SCAN+rVV10 gave after the learned potential's quench.", "known_error": "It was 4% from the measured density (root mean square) in 45 oxide glasses and dense films.", "g_per_cm3": 7.97}, "thermal_conductivity": {"method": "Calculated by the harmonic theory of Allen and Feldman, in r²SCAN+rVV10 without spin, by our plane-wave PAW DFT code. That relaxed the cell's atoms again at its volume, to 0.003 eV/Å, and found its force constants by perturbation theory, at 500 eV and Γ. They were interpolated to 4×4×4 wavevectors, with the long-ranged forces of the Born charges. A mode's diffusivity sums its couplings to the others by the heat flux, and we gave that sum's delta function a Gaussian's standard deviation of 1.1 meV, which is four spacings of the lower half of the modes. The modes have Bose–Einstein statistics, and the structure is frozen at every temperature. Anharmonicity, the long free paths of sound waves, any electrons' heat and a film's interfaces are left out.", "known_error": "It usually reads low, and it failed its check on films. For about 55 bulk oxide glasses at room temperature, it gave a median 0.8 of the measured value, and 0.65 to 1.1 for eight in ten. About a quarter of those were measured as diffusivities, which we multiplied by our own heat capacities. For 19 oxide and nitride films the median was 0.8 too, but that range was 0.5 to 1.6, and it predicted the changes between one laboratory's films no better than assuming none. In–Zn and In–Ga–Zn oxides read 0.45 to 0.75, and no oxide of Hf or Zr could be checked. Other temperatures are nearly unchecked, and the cold values can be much lower still, as Si₃N₄'s was at 100 K.", "cautions": ["Some of these results are doubtful; see the notes after them."], "at_300_k_w_per_m_k": 0.689, "along_x_y_and_z_at_300_k_w_per_m_k": [0.706, 0.658, 0.704], "by_temperature_w_per_m_k": {"100 K": 0.376, "150 K": 0.494, "200 K": 0.579, "250 K": 0.642, "300 K": 0.689, "400 K": 0.75, "500 K": 0.786, "600 K": 0.808}, "notes_on_the_results": {"cautions": ["In this cell, some interpolated modes away from Γ are imaginary, and are left out."]}}, "dielectric_response": {"method": "Perturbation theory in r²SCAN+rVV10 by our DFT code, on a shifted 2×2×2 mesh, with the ions' part from the harmonic modes at Γ. One soft mode can dominate that part in a cell.", "known_error": "These weren't themselves checked against measurements. In 356 oxide cells both constants were a median 2% above those of a method in VASP, whose static constant erred by about 25% against measured oxides. That one was 1.6 to 1.8 times too high for five of nine films with much La or Zr, and only 0.4 to 0.6 of the four highest measured constants, those of Nb₂O₅, SrTa₂O₆, LaLuO₃ and a bismuth borate.", "electronic_dielectric_constant": 4.15, "static_dielectric_constant": 19.2, "mean_born_charges_e": {"Hf": 5.13, "O": -2.42, "Ta": 5.84}}, "run_times": ["r²SCAN+rVV10 relaxation, perturbation theory with a field and Allen–Feldman sums in our DFT code (102 atoms): 781 s on 16 vCPUs (AMD EPYC)."]}